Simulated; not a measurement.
{"formula": "NaHSO4·H2O", "space_group": "Cc", "property": "surface energy and band edges", "of": {"face": "(0 1 0)", "termination": "HO, with H at 0.47 Å beneath it as cut"}, "method": {"name": "r²SCAN on a slab, with HSE06 for the band edges that are marked so", "program": "dft", "known_error": "In our tests on ten faces, ionisation energies were on average 0.4 eV off in HSE06 and 0.8 in r²SCAN, and up to 1.1 and 1.7 too low (MgO), and seven faces' affinities 0.3 and 0.4 eV off on average, and up to 0.9 and 1.2; the surface energy is untested."}, "notes": ["The band edges are the crystal's own, and leave out the face's states in the gap.", "The cut isn't flat, but goes round some atoms.", "The cut breaks 7.3 Na–O (2.42 to 2.46 Å) bonds per nm², besides 3.6 H···O (1.86 Å) hydrogen bonds, for the two new faces together.", "The slab is bare and stoichiometric. A learned potential (PET-OMat) chose its cut and starting positions, from which r²SCAN relaxed it, with its middle held. A reconstruction may have been missed.", "The remaining notes are on the crystal's structure and ground state.", "The gap in r²SCAN is typically 20 to 30% too narrow, by our tests."], "caution": "Some of these results are doubtful; see the notes after them.", "structure": {"cell": {"a": 7.78, "b": 7.724, "c": 7.972, "beta": 117.27}, "sites": [["Na", "4a", 0, 0.0269, 0], ["H", "4a", 0.0531, 0.2599, 0.2955], ["H", "4a", 0.342, 0.3016, 0.7125], ["H", "4a", 0.3827, 0.0402, 0.4963], ["S", "4a", 0.0174, 0.3818, 0.7487], ["O", "4a", 0.0895, 0.2417, 0.6767], ["O", "4a", 0.1592, 0.4815, 0.3383], ["O", "4a", 0.3399, 0.0321, 0.0749], ["O", "4a", 0.4291, 0.1797, 0.3651], ["O", "4a", 0.4729, 0.3433, 0.7513]], "relaxed_in": "r²SCAN", "starting_structure": "a measured one from the Crystallography Open Database", "slab": {"atoms": 100, "thickness_A": 19.3, "surface_cell": {"a": 7.78, "b": 7.97, "gamma": 62.7}}}, "values": {"surface_energy_J_per_m2": 0.21, "ionisation_energy_eV": 7.78, "electron_affinity_eV": 1.54, "ionisation_energy_hse06_eV": 8.67, "electron_affinity_hse06_eV": 1.21, "gap_at_face_eV": 5.86, "filled_surface_states_above_valence_top_eV": 0.38, "tensile_surface_stress_averaged_over_directions_N_per_m": 0.4, "outer_atoms_move_out_from_slab_middle_A": {"O": 0.01, "H": 0.07}}, "ground_state": {"method": "r²SCAN", "program": "dft", "energy_above_hull_meV_per_atom": 0, "magnetic_order": "none"}, "notes_on_the_results": {"notes": ["The gap is wider than any in our tests, so the band edges may be off by more than in those.", "Another cut of this face gives 0.22 J/m²."]}, "run_times": {"this_property": ["The learned potential PET-OMat, first guess at the structure, which DFT may not use (20 atoms): 13 s on 4 vCPUs (AMD EPYC).", "The learned potential PET-OMat, screening and relaxations of candidate slabs, 5 runs (at most 128 atoms): from 3.1 min (1 face) to 13 min (12 faces) on 16 vCPUs (AMD EPYC), summing to 37 min.", "r²SCAN relaxation in a fixed cell, 6 runs (cell with vacuum): from 38 s (60 atoms, 9 k-points, 7 steps) to 1.8 min (120 atoms, 6 k-points, 16 steps) on 16 vCPUs (AMD EPYC), summing to 5.8 min.", "r²SCAN single point, 18 runs: from 17 s (60 atoms, 9 k-points, cell with vacuum) to 5.5 min (120 atoms, 49 k-points, cell with vacuum) on 16 vCPUs (AMD EPYC), summing to 17 min.", "r²SCAN single point, 7 runs: from 14 s (20 atoms, 56 k-points) to 43 s (60 atoms, 4 k-points, cell with vacuum) on 4 vCPUs, summing to 2.8 min.", "r²SCAN single point with band energies, 3 runs (9 k-points, bands at 20 k-points, cell with vacuum): from 64 s (100 atoms) to 88 s (120 atoms) on 16 vCPUs (AMD EPYC), summing to 3.6 min.", "r²SCAN single point with band energies, 2 runs (20 atoms, bands at 1 k-point): 12 s (30 k-points) and 12 s (45 k-points) on 4 vCPUs (AMD EPYC).", "HSE06 single point with band energies (20 atoms, 30 k-points, bands at 1 k-point): 15 s on 16 vCPUs (AMD EPYC).", "HSE06 single point, 3 runs (4 k-points, cell with vacuum): from 23 s (60 atoms) to 50 s (80 atoms) on 16 vCPUs (AMD EPYC), summing to 1.9 min.", "Together these used 18 vCPU-hours.", "These runs were for 8 cuts of its faces together."]}}